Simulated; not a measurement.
{"formula": "Ba2MgCu3Sn4", "space_group": "P-4m2", "property": "optical response and colour of a metal", "method": {"name": "r²SCAN", "program": "dft", "known_error": "In our tests on 21 metals, its reflectance near 633 nm missed the measured one by 4 percentage points in the median, but by 19 to 28 in copper, TiN and AuAl₂, and in an earlier test by 38 in VN."}, "notes": ["The spectrum is that of independent particles, without local fields or spin–orbit coupling. The free electrons' damping isn't calculated, but taken as 0.1 eV. The transitions between bands are smeared by 0.1 eV, and their lifetimes, which would smooth peaks and dips, are left out.", "A reflectance is a flat surface's at normal incidence, and the colour is that of its mirror reflection in daylight. They and ε are means over polarisations. The film is free-standing and has that mean ε, and the sunlight is AM1.5G. The sphere is far smaller than the wavelength, and a value for a range is a mean over photon energy. The dip is the lowest clear local minimum from 390 to 750 nm, and its place is only rough.", "r²SCAN puts the filled d bands of Cu too high, so any transitions from them begin too low, in a true metal by some tenths of an eV.", "The lowest plasmon is taken as the first energy at which ε₁ rises through zero with an ε₂ under 2, or under 5 if that zero is sharp. The strongest peak of energy loss can lie far higher. Over 8 eV ε₁ often grazes zero, so the plasmon can be many eV wide, and another zero could have counted. Its energy hasn't been tested against measurement."], "values": {"unscreened_plasma_energy_of_free_electrons_eV": 4.52, "least_unscreened_plasma_energy_over_polarisations_eV": 3.27, "polarisation_of_plasmon_and_onset": "across c", "lowest_plasmon_eV": 11.6, "interband_onset_eV": null, "reflectance_percent": {"450 nm": 42, "550 nm": 38, "633 nm": 45, "650 nm": 46}, "permittivity_at_633_nm": {"ε1": -0.37, "ε2": 9.2}, "dip_in_reflectance": {"wavelength_nm": 540, "reflectance_percent": 38}, "interband_ε2": {"0.5 eV": 52, "0.75 eV": 28, "1 eV": 20, "1.25 eV": 15, "1.5 eV": 14, "2 eV": 9.0, "3 eV": 13, "5 eV": 5.9}, "plasmonic_quality_−ε1/ε2_at_633_nm": 0.04, "colour_CIELAB": {"L*": 70, "a*": 4, "b*": -3, "C*": 5}, "sunlight_absorbed_by_an_opaque_piece_percent": 43, "daylight_through_a_10_nm_film_percent": 40, "width_of_hyperbolic_range_eV": 0.0, "absorption_of_a_small_sphere_in_water_um2_per_um3": {"400 to 700 nm": 19, "700 to 1350 nm": 8.9}, "mean_interband_ε2_from_800_to_2500_nm": 23}, "structure": {"cell": {"a": 4.662, "c": 11.375}, "sites": [["Ba", "2g", 0, 0.5, 0.253], ["Mg", "1a", 0, 0, 0], ["Cu", "1b", 0.5, 0.5, 0], ["Cu", "2g", 0, 0.5, 0.6247], ["Sn", "1c", 0.5, 0.5, 0.5], ["Sn", "1d", 0, 0, 0.5], ["Sn", "2g", 0, 0.5, 0.8608]], "relaxed_in": "r²SCAN", "starting_structure": "a calculated one from the Alexandria database"}, "ground_state": {"method": "r²SCAN", "program": "dft", "energy_above_hull_meV_per_atom": 69, "magnetic_order": "none"}, "notes_on_the_results": {"notes": ["The free electrons' plasma energy is 4.52 eV (5.0 across c and 3.3 along c). The plasmon is given for light polarised across c, where the crystal conducts best. That polarisation's ε₁ first rises through zero at 2.15 eV, but with an ε₂ of 8.6 that is too damped to count as a plasmon. The lowest zero that is sharp, or has little loss, is the plasmon at 11.60 eV.", "Up to 8 eV, the mean ε₂ of the transitions between bands has a local peak of 13 at 3.0 eV. For light polarised across c, the ε₂ of the transitions between bands is already over 1 at 0.3 eV, the lowest energy that is looked at, so no onset is given. A clear window, in which it stays under 1 just above the plasmon, is looked for only where the plasmon lies under 5 eV.", "At 633 nm, by axis, ε is −3.2 + 9.0i across c and 5.3 + 9.5i along c. Depending on the polarisation, it reflects 49% across c and 35% along c, a contrast of 14 points.", "Between 0.5 and 5 eV, a small sphere of it in water absorbs with its most prominent peak at 2.05 eV, where its cross-section for each volume is 20 μm² per μm³ and ε is −1.6 + 8.6i for the polarisation that absorbs most. By 5 eV that cross-section has risen further, to 90. The sphere's plasmon needs ε₁ near −3.5 and a small ε₂.", "From 3.13 eV to 3.62 eV, ε₁ is negative for one polarisation and positive for another, and that is the widest of several such stretches. But to count as hyperbolic it has to be larger in size than ε₂ in both, and no such range is 0.05 eV wide. Within that stretch it comes nearest at 3.52 eV, where ε is −1.4 + 12i across c and 0.68 + 11i along c."]}, "run_times": {"this_property": ["r²SCAN single point with independent-particle optics (10 atoms, 256 k-points, 128-point k-mesh for the optics, 152 bands, k·p interpolation between the k-points): 3.4 min on 4 vCPUs (AMD EPYC)."]}}